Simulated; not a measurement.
{"formula": "Cs3Nb2OCl10", "space_group": "I4/mmm", "property": "relaxed structure and formation energy", "method": {"name": "r²SCAN+rVV10", "program": "dft"}, "notes": ["A learned potential took the relaxation's first steps, and DFT finished it. No distortion of lower symmetry was looked for, except any that an order of spins or orbitals brings, so the crystal may be unstable against one.", "The hull is built from a list of measured and predicted phases of these elements, in the same method. Most of those were relaxed by a learned potential and then loosely by DFT, which in a few left the potential's cell as it was.", "In our tests the cohesive energies of 22 transition metals missed by 0.4 eV per atom on average, and a compound carries its elements' errors in proportion.", "A label such as Cs1 counts that element's sites, in the structure's order.", "The formation energy is relative to bcc Cs, bcc Nb, O₂ molecules and Cl₂ molecules.", "Our list of phases has no other structure of this formula, so none was compared.", "r²SCAN+rVV10 can choose the wrong magnetic order, or give one to a crystal that really has none."], "caution": "Some of these results are doubtful; see the notes after them.", "structure": {"cell": {"a": 7.388, "c": 17.79}, "sites": [["Cs", "2a", 0, 0, 0], ["Cs", "4d", 0, 0.5, 0.25], ["Nb", "4e", 0, 0, 0.3942], ["O", "2b", 0, 0, 0.5], ["Cl", "4e", 0, 0, 0.2541], ["Cl", "16m", 0.23, 0.23, 0.3886]], "relaxed_in": "r²SCAN+rVV10", "before_relaxation": {"source": "a calculated one, made by putting other elements into a structure from the Materials Project or the Crystallography Open Database and relaxing it with the learned potential PET-OMat", "space_group": "I4/mmm", "cell": {"a": 7.701, "c": 18.163}, "sites": [["Cs", "2a", 0, 0, 0], ["Cs", "4d", 0, 0.5, 0.25], ["Nb", "4e", 0, 0, 0.3944], ["O", "2b", 0, 0, 0.5], ["Cl", "4e", 0, 0, 0.2569], ["Cl", "16m", 0.2229, 0.2229, 0.3892]]}}, "values": {"formation_energy_eV_per_atom": -2.094, "energy_above_hull_meV_per_atom": 4, "cohesive_energy_eV_per_atom": 4.08, "band_gap_eV": 0.24, "gap_is_direct": true, "least_direct_gap_eV": 0.24, "density_g_per_cm3": 3.27, "volume_Å3_per_atom": 30.34, "magnetic_order": "ferromagnetic", "kind_of_order_is_decided_in_this_method": false, "net_moment_μB_per_formula_unit": 1.0, "dimensions_of_bonding": 3, "is_polar": false, "nearest_neighbours_Å": {"Nb–O": 1.88, "Nb–Cl": 2.4, "Cs–Cl": 3.45}, "neighbours": {"Cs1": "8 Cl at 3.45 Å [CsCl₈ cube]", "Cs2": "12 Cl (8 at 3.60 and 4 at 3.69 Å) [CsCl₁₂ cuboctahedron]", "Nb": "1 O at 1.88 Å and 5 Cl (4 at 2.40 and 1 at 2.49 Å) [NbOCl₅ octahedron]", "O": "2 Nb at 1.88 Å (180° apart)", "Cl1": "1 Nb at 2.49 Å and 4 Cs at 3.69 Å", "Cl2": "1 Nb at 2.40 Å and 3 Cs (1 at 3.45 and 2 at 3.60 Å)"}, "shortest_distances_of_other_pairs_Å": {"Nb–Nb": 3.76}, "lowest_mixture_of_other_formulas": [{"formula": "Cs2NbCl6", "space_group": "I4/mmm", "share_of_atoms": 0.562, "formation_energy_eV_per_atom": -2.057, "structure_is_by_analogy": true}, {"formula": "Cs2Nb3O5Cl7", "space_group": "C2/c", "share_of_atoms": 0.177, "formation_energy_eV_per_atom": -2.395, "structure_is_from": "the Materials Project"}, {"formula": "CsNbCl6", "space_group": "C2/c", "share_of_atoms": 0.167, "formation_energy_eV_per_atom": -1.857, "structure_is_from": "the Materials Project"}, {"formula": "Cs2NbOCl5", "space_group": "I4mm", "share_of_atoms": 0.094, "formation_energy_eV_per_atom": -2.207, "structure_is_from": "Alexandria"}], "energy_above_that_mixture_meV_per_atom": 4}, "notes_on_the_results": {"notes": ["Through its 1 O and 5 Cl, Nb shares a corner with 1 Nb (Nb–O–Nb 180°). That count leaves out Cs.", "The magnetic order is undecided, since the lowest states are too close to rank with confidence.", "The band gap is direct, at the zone-boundary point k = (0, 0, 1). Both edges of the gap belong to the majority spin. Here k is in the reciprocal axes of the conventional cell.", "In r²SCAN+rVV10, a gap as narrow as this crystal's is often half the real one, or less."], "on_the_method": {"known_error": "On compounds with a large volume per atom in our tests, it missed measured formation enthalpies by 0.06 eV per atom and volumes by 1.7% on average. Its competing phases and elements may have used any of our builds. Put on one zero, their energies agreed within 0.13 meV per atom in nine of ten, but about one magnetic run in fifty ended in another state."}}, "run_times": {"relaxation_and_ground_state": ["The learned potential PET-MAD, first guess at the structure, which DFT may not use (16 atoms): 17 s on 4 vCPUs (AMD EPYC).", "r²SCAN+rVV10 single point, 3 runs (16 atoms, spin-polarised): from 47 s (36 k-points, light settings) to 2.3 min (3×3×3 k-mesh) on 4 vCPUs (Intel Xeon), summing to 3.9 min.", "r²SCAN+rVV10 single point, 4 runs (spin-polarised): from 21 s (16 atoms, 64 k-points, light settings) to 2.8 min (32 atoms, 18 k-points, light settings) on 16 vCPUs (Intel Xeon), summing to 4.4 min.", "r²SCAN+rVV10 relaxation (16 atoms, 75 k-points, spin-polarised, 7 steps): 2.7 min on 16 vCPUs (Intel Xeon).", "r²SCAN+rVV10 single point, 6 runs (16 atoms, light settings): from 13 s (36 k-points) to 65 s (32 k-points, spin-polarised) on 4 vCPUs (Intel Xeon), summing to 3.1 min.", "r²SCAN+rVV10 single point, 15 runs (spin-polarised): from 10 s (16 atoms, 36 k-points, light settings) to 87 s (32 atoms, 45 k-points) on 16 vCPUs (Intel Xeon), summing to 7.8 min.", "r²SCAN+rVV10 relaxation, 4 runs (spin-polarised): from 16 s (16 atoms, 75 k-points, 2 steps) to 40 s (32 atoms, 25 k-points, 4 steps) on 16 vCPUs (Intel Xeon), summing to 1.9 min.", "r²SCAN+rVV10 single point with band energies, 3 runs (16 atoms, 75 k-points, spin-polarised): from 14 s (bands at 7 k-points) to 49 s (bands at 80 k-points) on 16 vCPUs (Intel Xeon), summing to 88 s.", "Together these used 5.4 vCPU-hours."]}}